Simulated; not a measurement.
{"formula": "Ca2ScInO", "space_group": "P4/mmm", "property": "orbital make-up of the electronic states", "method": {"name": "r²SCAN, with Löwdin's projections of the states", "program": "our DFT code", "known_error": "In our tests on 61 crystals, our DFT code and VASP agreed within 0.05 eV on a centre and 1 point on a share nine times in ten, but another choice of orbitals often changes a share by 10 to 60% of itself, and typically moves a centre by 0.1 eV, or by 0.3 for an early metal's d and 0.7 for a metal's p."}, "notes": ["Our DFT code projects the states on free atoms' orbitals, made orthogonal by Löwdin's method, and our own script averages over energy, so counts and shares are approximate.", "A shell's centre is the mean energy of the middle 80% of its filled states, over all its element's atoms, and its marks are the means around their 10% and 90% points. Its count includes its share of the bonds, so a formally empty shell has one too.", "What a shell has below the lowest energy that is counted, as in the 2s bands of N, O and F, is left out, so its count can be short.", "Energies are from the Fermi level, and states are counted down to −12 eV, or −17 for In 5s. A shell may have gaps between its marks, so its centre is a mean and needn't be a level. Weight in a distant band can pull a mark far out, and the centre too.", "Densities of states are of both spins, and are converged to about 5%, except beside narrow peaks and in dips. Those at the Fermi level are averaged over about 0.1 eV, so beside a steep edge they take in its tail.", "The rest of the states lies in shells that aren't named, such as most elements' outer s, or in no orbital, as between the atoms. Most metals' empty p shells aren't projected on, so their neighbours' counts and shares take in part of that weight.", "The empty d shell of Ca is projected on for the shares, and not for the counts.", "The d shells of Ca and Sc are wide enough to take in part of the neighbours' states, so their weight in the filled states and at the Fermi level can be too high.", "These states are calculated without spin–orbit coupling, which would split In 5p."], "caution": "The crystal's structure or ground state is in some doubt; see the notes after the results.", "values": {"filled_shells": {"Sc 3d": {"electrons_per_atom": 1.7, "centre_eV": -1.98, "lower_mark_eV": -5.8, "upper_mark_eV": -0.3}, "In 5s": {"electrons_per_atom": 1.4, "centre_eV": -5.54, "lower_mark_eV": -6.5, "upper_mark_eV": -4.3}, "In 5p": {"electrons_per_atom": 3.5, "centre_eV": -1.38, "lower_mark_eV": -2.5, "upper_mark_eV": -0.5}, "O 2p": {"electrons_per_atom": 5.2, "centre_eV": -5.59, "lower_mark_eV": -6.4, "upper_mark_eV": -5.1}}, "states_at_the_fermi_level_per_eV_per_atom": 0.13, "mean_states_per_eV_per_atom_in_ranges_from_the_fermi_level": {"−1.5 to 0 eV": 0.49, "−0.3 to 0 eV": 0.25, "0 to 0.3 eV": 0.24, "0 to 1.5 eV": 0.84}, "shares_at_the_fermi_level_percent": {"Sc 3d": 49, "Ca 3d": 34, "In 5p": 14, "the rest": 3}, "states_at_the_fermi_level_per_eV_per_atom_of_its_element": {"Ca 3d": 0.11, "Sc 3d": 0.32, "In 5s": 0.003, "In 5p": 0.09, "O 2p": 0.001}}, "structure": {"cell": {"a": 4.763, "c": 4.58}, "sites": [["Ca", "2e", 0, 0.5, 0.5], ["Sc", "1a", 0, 0, 0], ["In", "1c", 0.5, 0.5, 0], ["O", "1b", 0, 0, 0.5]], "relaxed_in": "r²SCAN", "starting_structure": "a calculated one from the Alexandria database"}, "ground_state": {"method": "r²SCAN", "program": "our DFT code", "energy_above_hull_meV_per_atom": 43, "magnetic_order": "none"}, "notes_on_the_results": {"notes": ["Within 1.5 eV of the Fermi level the density of states, per eV and atom and averaged over about 0.1 eV, is highest (1.61) at +1.40 eV. Within 1.5 eV of the Fermi level it is lowest (0.13) at +0.05 eV.", "The remaining notes are on the crystal's structure and ground state.", "The ground state's bands, in r²SCAN, touch or overlap only slightly, and that functional can close a real gap."]}, "run_times": {"this_property": ["Our DFT code, r²SCAN single point with density of states, 2 runs (5 atoms, 8×8×8 k-mesh, 14×14×14 k-mesh for the density of states): 27 to 30 s each on 4 vCPUs (AMD EPYC).", "Of these, the runs added for the analysis of the shells (methods run: r²SCAN) used 1.8 vCPU-minutes.", "Of these, the runs added for the analysis of the Fermi level (methods run: r²SCAN) used 2.0 vCPU-minutes.", "A calculation may also rest on runs that weren't added for it."]}}